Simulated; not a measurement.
{"formula": "ZnIn14Sn", "space_group": "P4/mmm", "property": "Mössbauer parameters", "of": {"nucleus": "119Sn"}, "method": {"name": "r²SCAN", "program": "dft", "known_error": "In our tests its isomer shifts missed 27 measured ones by 0.12 mm/s on average, and its splittings were typically a quarter off, and too large for tin(II)."}, "notes": ["The parameters are for atoms at rest. Velocities are for the γ ray of 23.87 keV. The splitting has the sign of eQVzz, for the excited level's tabulated quadrupole moment Q of −132 mb (Stone, IAEA, INDC(NDS)-0833, 2021).", "The isomer shift is against CaSnO₃ or SnO₂, from the density at the nucleus by a straight line that is fitted to the measured shifts of 27 sites. How well it ranks similar crystals hasn't been tested.", "Spin–orbit coupling is left out, which can move the gradients at and beside In and Sn. In our tests it moved some heavy elements' by next to nothing, and Bi's in Bi₂Se₃ by over half.", "The remaining notes are on the crystal's structure and ground state.", "r²SCAN puts grey tin, the reference for Sn, about 0.1 eV per atom too far below white tin, the metal (against the real difference in Mehl et al., arXiv:2010.07168). So a metal's formation energy can be about 0.1 eV too high for each Sn atom, as our fit to measured intermetallics also finds, with a wide scatter. That changes its energy above the hull only where elemental Sn is a competing phase."], "structure": {"cell": {"a": 6.788, "c": 8.926}, "sites": [["Zn", "1a", 0, 0, 0], ["In", "1b", 0, 0, 0.5], ["In", "1d", 0.5, 0.5, 0.5], ["In", "2e", 0, 0.5, 0.5], ["In", "2f", 0, 0.5, 0], ["In", "8r", 0.2434, 0.2434, 0.2427], ["Sn", "1c", 0.5, 0.5, 0]], "relaxed_in": "r²SCAN", "starting_structure": "a calculated one from the Alexandria database"}, "values": {"sites": {"Sn": {"isomer_shift_mm_per_s": 2.85, "quadrupole_splitting_mm_per_s": 0.2, "Vzz_1e21_V_per_m2": -2.42, "asymmetry": 0, "Vzz_axis": "along c"}}}, "ground_state": {"method": "r²SCAN", "program": "dft", "energy_above_hull_meV_per_atom": 46, "magnetic_order": "none"}, "notes_on_the_results": {"notes": ["By Löwdin's projections, Sn's valence shell holds 1.57 s and 2.27 p electrons, of which the p orbital along the axis of Vzz holds 0.77 electrons, and the two across it 0.75 each on average. These counts move charge from anions to cations, so they compare only between sites with like neighbours, and to about 0.03 electron. In our tests an imbalance of under 0.2 electron followed the gradient poorly. In a few test crystals an s electron was worth about +3.6 mm/s of shift, and a p electron −0.4."]}, "run_times": {"this_property": ["r²SCAN single point with electric field gradients (16 atoms, 490 k-points): 15 s on 16 vCPUs (AMD EPYC).", "r²SCAN single point with electric field gradients (16 atoms, 200 k-points): 44 s on 4 vCPUs (Intel Xeon).", "r²SCAN single point (16 atoms, 500 k-points): 15 s on 16 vCPUs (AMD EPYC).", "Together these used 11 vCPU-minutes."]}}